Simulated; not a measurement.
{"formula": "Pd2PtAg5", "space_group": "Pbam", "property": "relaxed structure and formation energy", "method": {"name": "r²SCAN", "program": "dft", "known_error": "On alloys and other crystals with few anions or none in our tests, it missed measured formation enthalpies by 0.05 eV per atom and volumes by 1.5% on average. Its competing phases and elements may have used any of our builds. Put on one zero, their energies agreed within 0.13 meV per atom in nine of ten, but about one magnetic run in fifty ended in another state."}, "notes": ["A learned potential took the relaxation's first steps, and DFT finished it. No distortion of lower symmetry was looked for, except any that an order of spins or orbitals brings, so the crystal may be unstable against one.", "The values with spin–orbit coupling rest on a further run, with no atom moved. All the others leave it out.", "The hull is built from a list of measured and predicted phases of these elements, in the same method. Most of those were relaxed by a learned potential and then loosely by DFT, which in a few left the potential's cell as it was.", "In our tests the cohesive energies of 22 transition metals missed by 0.4 eV per atom on average, and a compound carries its elements' errors in proportion.", "The states at the Fermi level are averaged over about 0.1 eV.", "A label such as Ag1 counts that element's sites, in the structure's order.", "The formation energy is relative to fcc Pd (ferromagnetic in r²SCAN, unlike the real metal; the moments lower that metal by about 10 meV per Pd atom), fcc Pt and fcc Ag.", "Our list of phases has no other structure of this formula, so none was compared."], "structure": {"cell": {"a": 5.673, "b": 11.345, "c": 4.055}, "sites": [["Pd", "4g", 0.2492, 0.1234, 0], ["Pt", "2b", 0, 0, 0.5], ["Ag", "2d", 0, 0.5, 0.5], ["Ag", "4g", 0.2523, 0.3756, 0], ["Ag", "4h", -0.0035, 0.7518, 0.5]], "relaxed_in": "r²SCAN", "before_relaxation": {"source": "a calculated one from the Alexandria database", "space_group": "Pbam", "cell": {"a": 5.766, "b": 11.521, "c": 4.057}, "sites": [["Pd", "4g", 0.2426, 0.1219, 0], ["Pt", "2b", 0, 0, 0.5], ["Ag", "2d", 0, 0.5, 0.5], ["Ag", "4g", 0.2476, 0.3751, 0], ["Ag", "4h", 0.0031, 0.7516, 0.5]]}}, "values": {"formation_energy_eV_per_atom": -0.051, "energy_above_hull_meV_per_atom": 26, "cohesive_energy_eV_per_atom": 3.58, "band_gap_eV": 0.0, "states_at_fermi_level_per_eV_per_atom": 0.33, "unenhanced_sommerfeld_coefficient_mJ_per_K2_per_mol_of_atoms": 0.78, "density_g_per_cm3": 12.05, "volume_Å3_per_atom": 16.31, "magnetic_order": "none", "formation_energy_with_spin_orbit_eV_per_atom": -0.045, "band_gap_with_spin_orbit_eV": 0.0, "states_at_fermi_level_with_spin_orbit_per_eV_per_atom": 0.35, "dimensions_of_bonding": 3, "is_polar": false, "nearest_neighbours_Å": {"Pd–Ag": 2.81, "Pt–Ag": 2.82}, "neighbours": {"Pd": "10 Ag at 2.81 to 2.88 Å and 2 Pt at 2.84 Å [cuboctahedron]", "Pt": "8 Ag (2 at 2.82 and 6 at 2.84 Å) and 4 Pd at 2.84 Å [cuboctahedron]", "Ag1": "2 Pt at 2.84 Å, 4 Pd at 2.85 Å and 6 Ag at 2.86 Å [cuboctahedron]", "Ag2": "4 Pd at 2.81 to 2.86 Å, 2 Pt at 2.84 Å and 6 Ag (2 at 2.85 and 4 at 2.86 Å) [cuboctahedron]", "Ag3": "1 Pt at 2.82 Å, 7 Ag (2 at 2.84, 2 at 2.85 and 3 at 2.86 Å) and 4 Pd (2 at 2.84 and 2 at 2.88 Å) [cuboctahedron]"}, "shortest_distances_of_other_pairs_Å": {"Pd–Pd": 3.98}, "lowest_mixture_of_other_formulas": [{"formula": "PdAg3", "space_group": "P4/mmm", "share_of_atoms": 0.429, "formation_energy_eV_per_atom": -0.075, "structure_is_by_analogy": true}, {"formula": "Pd4Ag5", "space_group": "C2/m", "share_of_atoms": 0.321, "formation_energy_eV_per_atom": -0.076, "structure_is_from": "Alexandria"}, {"formula": "PtAg", "space_group": "R-3m", "share_of_atoms": 0.25, "formation_energy_eV_per_atom": -0.082, "structure_is_from": "the Materials Project"}], "energy_above_that_mixture_meV_per_atom": 26}, "notes_on_the_results": {"notes": ["No lower state came from starting with parallel or opposed spins."]}, "run_times": {"relaxation_and_ground_state": ["The learned potential PET-MAD, first guess at the structure, which DFT may not use (16 atoms): 13 s on 4 vCPUs (Intel Xeon).", "r²SCAN single point, 4 runs (16 atoms): from 25 s (160 k-points, light settings) to 43 s (32 k-points, spin-polarised) on 4 vCPUs (Intel Xeon), summing to 2.4 min.", "r²SCAN single point, 9 runs: from 8 s (16 atoms, 324 k-points) to 28 s (32 atoms, 84 k-points, spin-polarised, light settings) on 16 vCPUs, summing to 3.1 min.", "r²SCAN relaxation, 2 runs (16 atoms): 12 s (324 k-points, 4 steps) and 19 s (140 k-points, 5 steps) on 16 vCPUs.", "r²SCAN single point with band energies (16 atoms, 180 k-points, bands at 170 k-points): 37 s on 16 vCPUs (Intel Xeon).", "r²SCAN single point with density of states (16 atoms, 72 k-points, 576-point k-mesh for the density of states): 16 s on 16 vCPUs (Intel Xeon).", "r²SCAN+SOC single point with density of states (16 atoms, 72 k-points, 576-point k-mesh for the density of states): 85 s on 16 vCPUs (Intel Xeon).", "Together these used 1.7 vCPU-hours."]}}